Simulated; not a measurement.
{"formula": "SrCaZnAsP", "space_group": "Cmc2_1", "property": "surface energy and band edges", "of": {"face": "(0 0 1)", "terminations": ["Zn, with As at 0.67 Å beneath it as cut", "Ca, with SrP at 1.41 Å beneath it as cut"]}, "method": {"name": "r²SCAN on a slab", "program": "dft"}, "notes": ["The cut breaks 5.7 Ca–P (2.96 Å), 2.9 Sr–As (3.17 Å) and 2.9 Zn–P (2.55 Å) bonds per nm², besides 5.7 Ca–Zn (3.03 Å) and 2.9 Sr–As (3.81 Å) contacts, for the two new faces together.", "The slab's two sides differ, so its energy and stress are their means, and any pair of numbers is in the order of the terminations.", "The slab is bare and stoichiometric. A learned potential (PET-OMat) chose its cut.", "The remaining notes are on the crystal's structure and ground state.", "The gap in r²SCAN is typically 20 to 30% too narrow, by our tests."], "caution": "Some of these results are doubtful; see the notes after them.", "structure": {"cell": {"a": 4.223, "b": 16.565, "c": 6.88}, "sites": [["Sr", "4a", 0, 0.1988, 0], ["Ca", "4a", 0, 0.0244, 0.2975], ["Zn", "4a", 0, 0.4095, 0.1443], ["As", "4a", 0, 0.1642, 0.5471], ["P", "4a", 0, 0.443, 0.5058]], "relaxed_in": "r²SCAN", "starting_structure": "a calculated one from the Open Quantum Materials Database", "slab": {"atoms": 30, "thickness_A": 20.6, "surface_cell": {"a": 4.22, "b": 8.55, "gamma": 104.3}}}, "values": {"mean_surface_energy_J_per_m2": null, "ionisation_energy_eV": null, "electron_affinity_eV": null}, "ground_state": {"method": "r²SCAN", "program": "dft", "energy_above_hull_meV_per_atom": 0, "magnetic_order": "none"}, "notes_on_the_results": {"notes": ["As cut, the slab has an electric field inside, from a polar cut or from charge that passes between its sides, and it wasn't relaxed. Another termination of this face needn't have one. Such a field tilts a slab's levels, and makes its energy depend on its thickness. So its figures are unreliable, and none is given as a value."], "on_the_method": {"known_error": "None applies, since it gives no value."}}, "run_times": {"this_property": ["The learned potential PET-OMat, first guess at the structure, which DFT may not use (10 atoms): 9 s on 4 vCPUs (AMD EPYC).", "The learned potential PET-OMat, screening and relaxations of candidate slabs, 4 runs (at most 128 atoms): from 36 s (1 face) to 3.0 min (13 faces) on 16 vCPUs, summing to 5.3 min.", "r²SCAN single point, 10 runs: from 12 s (10 atoms, 160 k-points) to 2.3 min (30 atoms, 91 k-points, cell with vacuum) on 16 vCPUs (AMD EPYC), summing to 9.2 min.", "r²SCAN single point, 6 runs: from 16 s (10 atoms, 60 k-points) to 1.9 min (50 atoms, 3 k-points, cell with vacuum) on 4 vCPUs, summing to 5.2 min.", "r²SCAN relaxation in a fixed cell, 4 runs (cell with vacuum): from 15 s (20 atoms, 12 k-points, 4 steps) to 2.0 min (80 atoms, 8 k-points, 7 steps) on 16 vCPUs (AMD EPYC), summing to 3.2 min.", "r²SCAN single point with band energies, 2 runs (cell with vacuum): 63 s (30 atoms, 35 k-points, bands at 26 k-points) and 3.7 min (80 atoms, 10 k-points, bands at 14 k-points) on 16 vCPUs (AMD EPYC).", "r²SCAN single point with band energies, 2 runs (10 atoms, bands at 1 k-point): 9 s (36 k-points) and 16 s (80 k-points) on 4 vCPUs (AMD EPYC).", "HSE06 single point with band energies (10 atoms, 80 k-points, bands at 2 k-points): 34 s on 16 vCPUs (AMD EPYC).", "HSE06 single point, 2 runs (cell with vacuum): 44 s (20 atoms, 12 k-points) and 1.8 min (50 atoms, 3 k-points) on 16 vCPUs (AMD EPYC).", "Together these used 7.2 vCPU-hours.", "These runs were for 4 cuts of its faces together."]}}